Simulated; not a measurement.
{"formula": "SnO2", "space_group": "P4_2/mnm", "property": "self-trapping of a carrier as a small polaron", "of": {"carrier": "electron"}, "method": {"name": "r²SCAN supercell at one k-point, searched from several distortions in PBEsol, with the carrier's self-interaction avoided by taking its energy from an orbital of the distorted, neutral cell and its forces from a run with a twentieth of it", "program": "VASP 6.6.1, with our DFT code for the permittivities", "known_error": "In 34 cases in oxides and halides, of which only three were free holes, it agreed with measurement on whether a carrier traps itself."}, "notes": ["A starting distortion around a single atom was calculated for Sn, and for no other element.", "The values leave out spin–orbit coupling.", "The remaining notes are on the crystal's structure and ground state.", "The gap of an oxide of Zn, Cd, In or tetravalent Sn in r²SCAN is often half the real one."], "values": {"trapping_energy_eV": 0.0}, "structure": {"cell": {"a": 4.76, "c": 3.201}, "sites": [["Sn", "2a", 0, 0, 0], ["O", "4f", 0.3059, 0.3059, 0]], "relaxed_in": "r²SCAN", "starting_structure": "a measured one from the Crystallography Open Database"}, "ground_state": {"method": "r²SCAN", "program": "our DFT code", "energy_above_hull_meV_per_atom": 0, "magnetic_order": "none"}, "notes_on_the_results": {"notes": ["The supercell has 72 atoms, and its images lie 9.5 Å apart. In that cell, at one mean-value k-point, away from Γ, VASP relaxed two starting distortions with PBEsol, in which none bound the electron, and then the likeliest of them with r²SCAN. In r²SCAN, at that k-point, the undistorted cell's lowest empty orbital is 54% on Sn and 46% on O, counting only what lies within spheres about the atoms, which would miss much of it if it is s-like.", "No self-trapped electron was found. From the likeliest starting structure it spread too far to count as localised in both functionals, even when the forces that it exerts on the atoms were artificially increased. So the trapping energy is given as 0. A large polaron, wider than the cell, isn't ruled out."]}, "run_times": {"this_property": ["Our DFT code, r²SCAN single point (6 atoms, 175 k-points): 2 s on 4 vCPUs (AMD EPYC).", "Our DFT code, r²SCAN DFPT Γ-point phonons, permittivity and Born charges with their ground state (6 atoms, 192 k-points, further k-points of its own for the field's response): 4 s on one H100 GPU.", "pydefect, finite-size charge corrections: 2 s on 4 vCPUs (AMD EPYC)."]}}